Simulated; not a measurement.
{"formula": "Mg14NiFeO16", "space_group": "Pmmm", "property": "refractive index and optical absorption", "method": {"name": "r²SCAN+U by independent particles, moved to HSE06's gap, without excitons, local fields, phonons or spin–orbit coupling", "program": "dft", "known_error": "We have no test on magnets, and in our tests on 54 other crystals with direct gaps over 1.2 eV, it missed the refractive index measured below the gap by 3% on average."}, "notes": ["In a magnet one shift for all transitions is crude, and those within an ion's own shell, which colour many such crystals, are missing.", "The onsets share the error of HSE06's gap. In our tests on 44 magnetic insulators of 3d metals, HSE06 missed the measured gap, mostly an edge of absorption, by 0.7 eV on average, and was usually too wide.", "The remaining notes are on the crystal's structure and ground state.", "In our tests on oxides, the gap in r²SCAN with a U missed measured ones by 0.5 eV on average, and was about as often too wide as too narrow.", "r²SCAN+U can choose the wrong magnetic order, or give one to a crystal that really has none."], "caution": "The crystal's structure or ground state is in some doubt; see the notes after the results.", "values": {"refractive_index_at_long_wavelengths": 1.76, "electronic_permittivity": 3.09, "refractive_index_at_589_nm": 1.78, "refractive_index_at_589_nm_by_polarisation": {"along a": 1.79, "along b": 1.79, "along c": 1.76}, "birefringence_at_long_wavelengths": 0.02, "birefringence_at_589_nm": 0.026, "abbe_number": 47, "onset_of_direct_absorption_at_1_per_μm_eV": 4.65, "onset_above_band_gap_eV": 0.95, "onset_of_direct_absorption_at_10_per_μm_eV": 4.69, "direct_absorption_at_589_nm_per_μm": 0, "efficiency_of_an_ideal_solar_cell_0.5_μm_thick_by_direct_absorption_percent": 0.0}, "structure": {"cell": {"a": 4.197, "b": 8.441, "c": 8.437}, "sites": [["Mg", "1a", 0, 0, 0], ["Mg", "1e", 0, 0.5, 0], ["Mg", "2o", 0.5, 0.2494, 0], ["Mg", "2p", 0.5, 0.2463, 0.5], ["Mg", "2s", 0.5, 0, 0.2509], ["Mg", "2t", 0.5, 0.5, 0.2477], ["Mg", "4u", 0, 0.2495, 0.2508], ["Ni", "1c", 0, 0, 0.5], ["Fe", "1g", 0, 0.5, 0.5], ["O", "1b", 0.5, 0, 0], ["O", "1d", 0.5, 0, 0.5], ["O", "1f", 0.5, 0.5, 0], ["O", "1h", 0.5, 0.5, 0.5], ["O", "2m", 0, 0.2491, 0], ["O", "2n", 0, 0.2452, 0.5], ["O", "2q", 0, 0, 0.2484], ["O", "2r", 0, 0.5, 0.2443], ["O", "4v", 0.5, 0.2502, 0.251]], "relaxed_in": "r²SCAN+U (U = 2.4 eV on Ni and 2.5 eV on Fe)", "starting_structure": "a calculated one from the Materials Project"}, "ground_state": {"method": "r²SCAN+U", "program": "dft", "energy_above_hull_meV_per_atom": 9, "magnetic_order": "antiferromagnetic"}, "notes_on_the_results": {"notes": ["Every transition is moved up by 0.78 eV, which makes the least direct gap 3.70 eV, as in HSE06. That is also its band gap. The calculated cell, of 64 atoms, is nearly 32 copies of a smaller one, whose bands it folds together, so the least direct gap here may be an indirect gap of that smaller cell.", "The transition across r²SCAN+U's least direct gap is forbidden or nearly so: its Kane energy 2|p|²/m is under 0.01 eV. The first transition at that point whose mean Kane energy is 1 eV or more lies 2.55 eV higher.", "Direct absorption that is under 1 per μm, but can still matter in a thick piece, begins at the least direct gap of 3.70 eV.", "Some polarisation reaches 1 per μm at 4.63 eV, and at 5.21 eV all of them do, a spread of 0.58 eV. By axis, it is first reached at 5.12 eV along a, 4.63 eV along b and 5.21 eV along c.", "Up to 11 eV, the mean ε₂, smoothed by 0.1 eV, has peaks of 0.60 at 4.8 eV and 0.66 at 5.3 eV.", "The remaining notes are on the crystal's structure and ground state.", "The lowest calculated mixture of competing phases rests on the fitted energy of Ni, with which that metal's compounds are usually off by 0.1 eV for each of its atoms, and seldom by over 0.3. Alloys and other metal-rich compounds of Ni are left out in r²SCAN+U, and one of them might lower the mixture."]}, "run_times": {"this_property": ["HSE06 single point with band energies (64 atoms, 6 k-points, bands at 5 k-points, spin-polarised): 44 s on 32 vCPUs (AMD EPYC).", "r²SCAN+U single point with independent-particle optics (64 atoms, 90 k-points, 439 bands, k·p interpolation between the k-points, spin-polarised): 4.4 min on 16 vCPUs (AMD EPYC).", "r²SCAN+U single point with independent-particle optics (64 atoms, 90 k-points, 1 k-point for the optics, 108 empty bands, spin-polarised): 88 s on 16 vCPUs (AMD EPYC).", "Together these used 1.9 vCPU-hours."]}}